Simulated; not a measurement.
{"formula": "Na2Se", "space_group": "Fm-3m", "property": "relaxed structure and ground state", "method": {"name": "B3LYP", "program": "dft", "in_general": "The crystal is relaxed with density functional theory in a plane-wave PAW code, using B3LYP, a hybrid functional that was fitted to molecules, with a fifth of exact exchange, with spin. DFT starts from a learned potential's guess (PET-MAD or PET-OMat) where that lies near the starting structure, and from the starting structure too where the guess goes far. A few collinear magnetic orders are tried wherever a moment survives, and the relaxation keeps the starting symmetry unless such an order lowers it. All this is at 0 K, for perfectly ordered crystals, without zero-point energy, spin–orbit coupling, a Hubbard U or long-range dispersion forces. Here r²SCAN relaxes each crystal first and searches its magnetic orders. B3LYP then relaxes it again on a coarser k-mesh, and its energy is corrected to the usual mesh by the change that r²SCAN shows between the two. In HSE06, where we tested it, that leaves an error of about 2 meV per atom in an insulator, and up to 20 in a metal. Where both functionals give a crystal no moments and a gap of over 0.15 eV, and r²SCAN shows that the coarser mesh displaces its structure, that is corrected in the same way."}, "values": {"volume_Å3_per_atom": 26.76, "density_g_per_cm3": 2.58, "formation_energy_eV_per_atom": -1.306, "band_gap_eV": 3.32, "least_direct_gap_eV": 3.32, "magnetic_order": "none"}, "structure": {"cell": {"a": 6.848}, "sites": [["Na", "8c", 0.25, 0.25, 0.25], ["Se", "4a", 0, 0, 0]], "relaxed_in": "B3LYP", "starting_structure": "a measured one from the Crystallography Open Database", "before_relaxation": {"space_group": "Fm-3m", "cell": {"a": 6.809}, "sites": [["Na", "8c", 0.25, 0.25, 0.25], ["Se", "4a", 0, 0, 0]]}}, "measured": ["Measured at an unlisted temperature: a = 6.809 Å (Zintl et al., Zeitschrift für Elektrochemie und angewandte physikalische Chemie 40, 588, 1934; COD 1011378). Cells that old were often given in kX units, and so may be 0.2% too short. The relaxed volume is 1.7% larger."], "notes_on_the_results": {"notes": ["Relaxed Na₂Se: space group Fm-3m, 3 atoms in the primitive cell, 26.76 Å³ per atom, 2.58 g/cm³", "Neighbours: Na has 4 Se at 2.97 Å [NaSe₄ tetrahedron]. Se has 8 Na at 2.97 Å [SeNa₈ cube]. The shortest Na–Na distance is 3.42 Å.", "Formation energy: −1.306 eV per atom, from bcc Na (space group Im-3m) and trigonal Se (space group P3_121).", "Magnetism: no moments.", "r²SCAN had relaxed the crystal to 25.98 Å³ per atom.", "Band gap (B3LYP): 3.32 eV, direct, at Γ. On this structure r²SCAN's gap is 2.58 eV, and direct."]}, "run_times": {"this_calculation": ["r²SCAN single point, 4 runs (3 atoms): from 2 s (8×8×8 k-mesh) to 4 s (5×5×5 k-mesh, spin-polarised) on 4 vCPUs (Intel Xeon), summing to 11 s.", "r²SCAN relaxation (3 atoms, 5×5×5 k-mesh, 3 steps): 4 s on 4 vCPUs (Intel Xeon).", "B3LYP relaxation (3 atoms, 4×4×4 k-mesh, 4 steps): 10 s on 16 vCPUs (AMD EPYC).", "r²SCAN single point with band energies, 2 runs (3 atoms, 5×5×5 k-mesh): 1 s (bands at 9 k-points) and 3 s (bands at 47 k-points) on 4 vCPUs (Intel Xeon).", "B3LYP single point with band energies (3 atoms, 5×5×5 k-mesh, bands at 1 k-point): 7 s on 16 vCPUs (AMD EPYC).", "Together these used 5.8 vCPU-minutes."]}}